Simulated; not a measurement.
{"material": "monolayer SnO on NiTe₂", "family": "contacts to monolayer semiconductors", "design": {"channel": "SnO", "contact": "NiTe2", "face": null}, "system": "monolayer SnO on NiTe₂", "channel": "SnO", "contact": "NiTe₂", "contact_structure": "1T", "contact_face": "(0001)", "method": "One unstrained sheet on a slab of the contact, relaxed in r²SCAN+rVV10 by our DFT code, with 0.1 eV of Gaussian smearing, from a structure that the learned potential PET-MAD had chosen and relaxed. The free sheet's HSE06 band edges, with spin–orbit shifts from r²SCAN in VASP, are placed by the electrostatic potential at the sheet's innermost atoms. The values are the cells' weighted mean.", "check_against_measurements": {"summary": "Against published spectra of 18 monolayers on clean conductors (such as those of Bruix et al.), hole barriers were 0.20 eV off (root mean square, and 0.64 at worst), and the change from one channel to another 0.13 eV off, while three monolayer transistors' electron barriers (Xing et al. and Liu et al.) were 0.16 to 0.63 eV under the calculated ones. The change from one contact to another is much less sure: in those spectra it was 0.23 eV off, no better than predicting no change (0.20), and in devices, mostly of thicker flakes that were calculated as one sheet, it was 0.34 eV off against 0.42, a gain that rests on one laboratory's series, with only 5 of 14 large calculated changes measured at half their size or more. One more measured contact gave no result, as its relaxation didn't settle. A later comparison, with one spectrum each of MoSSe, WSSe, PtTe₂, phosphorene, arsenene and PbI₂ (such as that of Sakano et al.), was worse: their hole barriers were 0.38 eV off (0.73 for phosphorene), and a change of channel 0.41 eV, against 0.73 for predicting none. Beyond those, only the dichalcogenides of Mo and W, PtSe₂, InSe and GaSe were compared. The other properties, the metallic compounds and most of the other contacts weren't.", "properties": {"electron barrier": {"bar": "missed, with an error of 0.23 eV in a change of contact in spectra, against 0.20 for predicting no change, though it met the bar in devices and, over all the spectra, for a change of channel", "least_change_taken_as_resolved": "0.45 eV"}, "hole barrier": {"bar": "missed, with an error of 0.23 eV in a change of contact in spectra, against 0.20 for predicting no change, though it met the bar in devices and, over all the spectra, for a change of channel", "least_change_taken_as_resolved": "0.45 eV"}}, "failed": {"a barrier's change between two contacts, against spectra": "an error in a change of 0.23 eV, against a bar of 0.40 and 0.20 for predicting no change, though it beat that against devices"}}, "limits": "This is an ideal, clean and static contact to an undoped sheet, unlike a metal that is evaporated straight onto one. The free sheet's edges are moved rigidly, which leaves out the contact's screening of the gap and the mixing of their states. Barriers read from transistors can be far lower. Only pure Fe, Co and Ni have spin, and no charge density wave is looked for, though a contact's free top layer can relax into one. The sheet can shift one thin slab's work function by up to about 0.3 eV.", "definitions": "The electron barrier is the sheet's conduction edge less the Fermi level, and the hole barrier the Fermi level less its valence edge. The spacing is between the two facing planes of atoms. The work of separation parts the two without letting either relax.", "free_sheet": {"structure": "litharge type", "lattice_A": [3.755, 3.755], "ionisation_energy_eV": 6.131, "electron_affinity_eV": 2.143}, "values": {"electron_barrier_eV": 2.06, "hole_barrier_eV": 1.929, "work_function_of_slab_underside_eV": 4.65, "vacuum_level_change_on_adding_sheet_eV": -0.419, "rigid_work_of_separation_J_per_m2": 0.271, "spacing_between_outer_planes_A": 3.379}, "cells": [{"contact_thickness": "2 layers", "contact_strains": [0.0322, -0.0248], "area_A2": 155.09, "weight": 1, "values": {"electron_barrier_eV": 2.06, "hole_barrier_eV": 1.929, "work_function_of_slab_underside_eV": 4.65, "vacuum_level_change_on_adding_sheet_eV": -0.419, "rigid_work_of_separation_J_per_m2": 0.271, "spacing_between_outer_planes_A": 3.379}, "largest_force_eV_per_A": 0.031, "structure_from_learned_potential": {"cell_A": [[3.755, 11.265, 0.0], [-11.265, 7.51, 0.0], [0.0, 0.0, 28.205]], "symbols": ["Sn", "Sn", "O", "O", "Sn", "Sn", "O", "O", "Sn", "Sn", "O", "O", "Sn", "Sn", "O", "O", "Sn", "Sn", "O", "O", "Sn", "Sn", "O", "O", "Sn", "Sn", "O", "O", "Sn", "Sn", "O", "O", "Sn", "Sn", "O", "O", "Sn", "Sn", "O", "O", "Sn", "Sn", "O", "O", "Te", "Te", "Te", "Te", "Te", "Te", "Te", "Te", "Te", "Te", "Te", "Te", "Ni", "Ni", "Ni", "Ni", "Ni", "Ni", "Ni", "Ni", "Ni", "Ni", "Ni", "Ni", "Te", "Te", "Te", "Te", "Te", "Te", "Te", "Te", "Te", "Te", "Te", "Te", "Te", "Te", "Te", "Te", "Te", "Te", "Te", "Te", "Te", "Te", "Te", "Te", "Ni", "Ni", "Ni", "Ni", "Ni", "Ni", "Ni", "Ni", "Ni", "Ni", "Ni", "Ni", "Te", "Te", "Te", "Te", "Te", "Te", "Te", "Te", "Te", "Te", "Te", "Te"], "positions_A": [[-8.329, 16.87, 21.036], [-6.42, 18.798, 18.76], [-8.327, 18.757, 19.89], [-6.456, 16.869, 19.841], [-8.371, 20.586, 21.149], [-6.459, 22.503, 18.889], [-8.336, 22.516, 20.069], [-6.461, 20.62, 20.047], [-8.336, 24.424, 21.195], [-6.483, 26.219, 18.746], [-8.345, 26.262, 19.942], [-6.456, 24.399, 20.03], [-4.55, 13.13, 21.01], [-2.676, 15.024, 18.661], [-4.581, 14.987, 19.806], [-2.696, 13.117, 19.79], [-4.596, 16.823, 21.052], [-2.685, 18.775, 18.799], [-4.57, 18.756, 19.972], [-2.704, 16.867, 19.912], [-4.572, 20.6, 21.205], [-2.747, 22.458, 18.794], [-4.586, 22.498, 20.058], [-2.7, 20.63, 20.035], [-4.543, 24.424, 21.141], [-2.728, 26.236, 18.672], [-4.582, 26.254, 19.885], [-2.71, 24.375, 19.894], [-0.807, 9.405, 21.038], [1.092, 11.262, 18.674], [-0.818, 11.243, 19.797], [1.06, 9.369, 19.841], [-0.847, 13.096, 21.014], [1.1, 15.042, 18.801], [-0.822, 15.002, 19.898], [1.062, 13.12, 19.894], [-0.857, 16.846, 21.137], [1.027, 18.722, 18.784], [-0.827, 18.753, 20.01], [1.05, 16.885, 20.033], [-0.783, 20.661, 21.126], [1.041, 22.478, 18.651], [-0.821, 22.501, 19.873], [1.055, 20.637, 19.889], [-5.175, 15.928, 15.038], [-2.693, 13.098, 15.049], [-0.203, 10.243, 15.05], [2.354, 7.453, 15.011], [-6.449, 12.191, 15.008], [-3.955, 9.338, 15.083], [-1.405, 6.5, 15.059], [1.063, 3.698, 14.98], [-7.714, 8.421, 15.046], [-5.178, 5.587, 15.087], [-2.694, 2.731, 15.019], [-0.208, -0.063, 15.013], [-6.799, 14.374, 13.692], [-4.316, 11.532, 13.739], [-1.832, 8.702, 13.753], [0.697, 5.908, 13.704], [-8.068, 10.607, 13.701], [-5.574, 7.781, 13.763], [-3.062, 4.958, 13.752], [-0.572, 2.139, 13.694], [-9.328, 6.856, 13.723], [-3.048, 15.301, 13.746], [-0.574, 12.452, 13.73], [1.924, 9.653, 13.714], [-4.668, 13.741, 12.439], [-2.204, 10.898, 12.451], [0.284, 8.107, 12.434], [-8.436, 12.816, 12.416], [-5.936, 9.973, 12.446], [-3.461, 7.154, 12.467], [-0.947, 4.359, 12.434], [-9.698, 9.051, 12.423], [-7.196, 6.233, 12.457], [-4.69, 3.407, 12.454], [1.544, 11.853, 12.429], [-7.205, 16.574, 12.421], [-5.006, 15.958, 9.614], [-2.503, 13.142, 9.614], [0.0, 10.326, 9.614], [2.503, 7.51, 9.614], [-6.258, 12.203, 9.614], [-3.755, 9.387, 9.614], [-1.252, 6.571, 9.614], [1.252, 3.755, 9.614], [-7.51, 8.448, 9.614], [-5.006, 5.632, 9.614], [-2.503, 2.816, 9.614], [0.0, 0.0, 9.614], [-6.675, 14.394, 8.327], [-4.172, 11.578, 8.327], [-1.669, 8.761, 8.327], [0.834, 5.945, 8.327], [-7.927, 10.639, 8.327], [-5.424, 7.823, 8.327], [-2.92, 5.006, 8.327], [-0.417, 2.19, 8.327], [-9.179, 6.884, 8.327], [-2.92, 15.332, 8.327], [-0.417, 12.516, 8.327], [2.086, 9.7, 8.327], [-4.589, 13.768, 7.0], [-2.086, 10.952, 7.0], [0.417, 8.136, 7.0], [-8.344, 12.829, 7.0], [-5.841, 10.013, 7.0], [-3.338, 7.197, 7.0], [-0.834, 4.381, 7.0], [-9.596, 9.074, 7.0], [-7.092, 6.258, 7.0], [-4.589, 3.442, 7.0], [1.669, 11.89, 7.0], [-7.092, 16.584, 7.0]]}, "structure_after_dft": {"cell_A": [[3.755, 11.265, 0.0], [-11.265, 7.51, 0.0], [0.0, 0.0, 28.205]], "symbols": ["Sn", "Sn", "O", "O", "Sn", "Sn", "O", "O", "Sn", "Sn", "O", "O", "Sn", "Sn", "O", "O", "Sn", "Sn", "O", "O", "Sn", "Sn", "O", "O", "Sn", "Sn", "O", "O", "Sn", "Sn", "O", "O", "Sn", "Sn", "O", "O", "Sn", "Sn", "O", "O", "Sn", "Sn", "O", "O", "Te", "Te", "Te", "Te", "Te", "Te", "Te", "Te", "Te", "Te", "Te", "Te", "Ni", "Ni", "Ni", "Ni", "Ni", "Ni", "Ni", "Ni", "Ni", "Ni", "Ni", "Ni", "Te", "Te", "Te", "Te", "Te", "Te", "Te", "Te", "Te", "Te", "Te", "Te", "Te", "Te", "Te", "Te", "Te", "Te", "Te", "Te", "Te", "Te", "Te", "Te", "Ni", "Ni", "Ni", "Ni", "Ni", "Ni", "Ni", "Ni", "Ni", "Ni", "Ni", "Ni", "Te", "Te", "Te", "Te", "Te", "Te", "Te", "Te", "Te", "Te", "Te", "Te"], "positions_A": [[-8.313, 16.919, 20.767], [-6.425, 18.782, 18.42], [-8.341, 18.759, 19.527], [-6.486, 16.86, 19.511], [-8.391, 20.576, 20.787], [-6.403, 22.545, 18.672], [-8.325, 22.507, 19.731], [-6.46, 20.608, 19.703], [-8.372, 24.342, 21.007], [-6.518, 26.188, 18.631], [-8.33, 26.252, 19.893], [-6.452, 24.365, 19.907], [-4.541, 13.161, 20.816], [-2.737, 14.998, 18.354], [-4.62, 14.974, 19.533], [-2.721, 13.114, 19.548], [-4.618, 16.828, 20.727], [-2.652, 18.792, 18.531], [-4.585, 18.735, 19.628], [-2.724, 16.856, 19.585], [-4.624, 20.522, 20.953], [-2.742, 22.433, 18.67], [-4.575, 22.476, 19.914], [-2.709, 20.577, 19.857], [-4.542, 24.41, 21.006], [-2.794, 26.168, 18.456], [-4.606, 26.238, 19.736], [-2.717, 24.354, 19.746], [-0.774, 9.444, 20.906], [1.031, 11.222, 18.393], [-0.827, 11.246, 19.589], [1.049, 9.374, 19.637], [-0.828, 13.148, 20.7], [1.11, 15.082, 18.464], [-0.834, 15.008, 19.505], [1.05, 13.139, 19.517], [-0.882, 16.8, 20.824], [1.09, 18.767, 18.64], [-0.808, 18.738, 19.773], [1.059, 16.864, 19.769], [-0.811, 20.604, 20.986], [0.996, 22.426, 18.511], [-0.837, 22.472, 19.776], [1.069, 20.631, 19.821], [-5.32, 15.729, 15.149], [-2.872, 12.884, 15.171], [-0.397, 9.968, 15.157], [2.2, 7.218, 15.118], [-6.626, 11.997, 15.119], [-4.156, 9.089, 15.201], [-1.575, 6.23, 15.168], [0.875, 3.454, 15.066], [-7.893, 8.208, 15.146], [-5.336, 5.352, 15.198], [-2.878, 2.477, 15.124], [-0.382, -0.31, 15.097], [-6.96, 14.166, 13.792], [-4.501, 11.297, 13.869], [-2.034, 8.436, 13.875], [0.526, 5.67, 13.809], [-8.246, 10.391, 13.802], [-5.765, 7.541, 13.871], [-3.236, 4.701, 13.861], [-0.76, 1.894, 13.786], [-9.506, 6.636, 13.815], [-3.216, 15.069, 13.85], [-0.767, 12.193, 13.854], [1.734, 9.405, 13.818], [-4.847, 13.49, 12.552], [-2.408, 10.625, 12.582], [0.077, 7.846, 12.548], [-8.609, 12.591, 12.521], [-6.126, 9.726, 12.561], [-3.667, 6.878, 12.593], [-1.134, 4.104, 12.533], [-9.886, 8.819, 12.514], [-7.39, 5.978, 12.567], [-4.881, 3.13, 12.565], [1.34, 11.594, 12.534], [-7.4, 16.337, 12.517], [-5.006, 15.958, 9.786], [-2.503, 13.142, 9.786], [0.0, 10.326, 9.786], [2.503, 7.51, 9.786], [-6.258, 12.203, 9.786], [-3.755, 9.387, 9.786], [-1.252, 6.571, 9.786], [1.252, 3.755, 9.786], [-7.51, 8.448, 9.786], [-5.006, 5.632, 9.786], [-2.503, 2.816, 9.786], [0.0, 0.0, 9.786], [-6.675, 14.394, 8.505], [-4.172, 11.578, 8.505], [-1.669, 8.761, 8.505], [0.834, 5.945, 8.505], [-7.927, 10.639, 8.505], [-5.424, 7.823, 8.505], [-2.92, 5.006, 8.505], [-0.417, 2.19, 8.505], [-9.179, 6.884, 8.505], [-2.92, 15.332, 8.505], [-0.417, 12.516, 8.505], [2.086, 9.7, 8.505], [-4.589, 13.768, 7.189], [-2.086, 10.952, 7.189], [0.417, 8.136, 7.189], [-8.344, 12.829, 7.189], [-5.841, 10.013, 7.189], [-3.338, 7.197, 7.189], [-0.834, 4.381, 7.189], [-9.596, 9.074, 7.189], [-7.092, 6.258, 7.189], [-4.589, 3.442, 7.189], [1.669, 11.89, 7.189], [-7.092, 16.584, 7.189]]}}], "notes_on_the_results": {"notes": ["the contact's top layer has distorted, by up to 0.08 Å, as in a charge density wave that fits this cell or by the sheet's pull, while the slab's bottom was held flat, so the barriers and the step in the vacuum level include any change that this makes in the contact"]}, "run_times": ["starting structure from the learned potential PET-MAD (116 atoms): 67 s on 16 vCPUs (AMD EPYC).", "r²SCAN+rVV10 relaxation in our DFT code (116 atoms): 878 s on 60 vCPUs (AMD EPYC).", "r²SCAN+rVV10 single point in our DFT code (116 atoms): 235 s on 60 vCPUs (AMD EPYC).", "r²SCAN+rVV10 single points on the whole and its two parts in our DFT code (116 atoms): 173 s on 60 vCPUs (AMD EPYC)."]}